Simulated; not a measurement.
{"formula": "Cs2ReF7", "space_group": "C2/c", "property": "magnetic ground state among collinear orders", "method": {"name": "r²SCAN", "program": "dft", "known_error": "On insulators without a U in our tests, it told rightly whether a magnet has a net moment or is an antiferromagnet in 124 of 135, missed measured ordered moments by 0.4 μB on average, and gave an order to 9 of 22 that really have none. Its competing phases and elements may have used any of our builds. Put on one zero, their energies agreed within 0.13 meV per atom in nine of ten, but about one magnetic run in fifty ended in another state."}, "notes": ["The moments are spins alone, and a site's is that within a sphere whose radius is about 0.4 of its atom's shortest bond. That holds only a third to three quarters of a 4d or 5d ion's spin.", "A label such as F1 counts that element's sites, in the structure's order.", "The values with spin–orbit coupling rest on a further run, with no atom moved and the spins started along c. All the others leave it out.", "With spin–orbit coupling a gap in r²SCAN is usually too narrow, so it needn't be nearer the real one than the gap without.", "The magnetic orders were compared without spin–orbit coupling, which is strong on Re, and can change which is lowest."], "caution": "Some of these results are doubtful; see the notes after them.", "values": {"magnetic_order": "ferromagnetic", "kind_of_order_is_decided_in_this_method": false, "net_moment_μB_per_formula_unit": 2.0, "magnetisation_T": 0.13, "site_moments_μB": {"Re": 0.98, "F1": 0.03, "F2": 0.03, "F3": 0.04, "F4": 0.08}, "with_spin_orbit": {"sizes_of_spin_moments_μB": {"Re": 0.96}, "net_spin_moment_μB_per_formula_unit": 1.96}, "without_it_on_the_same_k_points": {"sizes_of_spin_moments_μB": {"Re": 0.98}, "net_spin_moment_μB_per_formula_unit": 2.0}, "list_of_orders": [{"order": "spins opposed in none of the Re–Re pairs at 5.22 Å and all at 6.19 Å", "energy_meV_per_magnetic_atom": -0.2}, {"order": "spins opposed in all of the Re–Re pairs at 5.22 Å and all at 6.19 Å", "energy_meV_per_magnetic_atom": -0.1}, {"order": "spins opposed in none of the Re–Re pairs at 5.22 Å and half at 6.19 Å", "energy_meV_per_magnetic_atom": -0.1}, {"order": "spins opposed in half of the Re–Re pairs at 5.22 Å and none at 6.19 Å", "energy_meV_per_magnetic_atom": -0.1}, {"order": "parallel spins", "energy_meV_per_magnetic_atom": 0}]}, "structure": {"cell": {"a": 15.267, "b": 6.479, "c": 10.421, "beta": 134.1}, "sites": [["Cs", "8f", 0.1686, 0.0463, 0.254], ["Re", "4e", 0, 0.529, 0.25], ["F", "4e", 0, 0.8299, 0.25], ["F", "8f", 0.0707, 0.2838, 0.4042], ["F", "8f", 0.0762, 0.3801, 0.9854], ["F", "8f", 0.1577, 0.4629, 0.8233]], "relaxed_in": "r²SCAN", "starting_structure": "a calculated one from the Alexandria database"}, "ground_state": {"method": "r²SCAN", "program": "dft", "energy_above_hull_meV_per_atom": 10}, "notes_on_the_results": {"notes": ["By their coarse meshes of k-points, the list's energies can be several meV off.", "The lowest orders that were compared lie within 1 meV per magnetic atom of each other, so in this method the crystal would order only below about 10 K, if at all, unless other pairs of spins couple more strongly.", "The magnetic order is undecided, since the lowest states are too close to rank with confidence. One of them has opposed spins and no net moment, and the values are for another.", "No state is clearly lower than this one, of those found from ten collinear starts. The list's distances and energies, per Re, are from rougher runs with fewer k-points, on the structure relaxed from parallel spins. With the two compared states relaxed and with the full k-points, the lowest of them lies 0.1 meV per Re below this state, which is too little to count. The list leaves out further states, from 0.0 up.", "Without a U, the gap in r²SCAN of a compound with moments on an open d shell can be several times too narrow."]}}